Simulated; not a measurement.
{"formula": "CsCdBr3", "space_group": "P6_3/mmc", "property": "electric field gradients and quadrupole couplings", "method": {"name": "r²SCAN+rVV10", "program": "dft", "known_error": "In our tests on 74 crystals, 83 quadrupole couplings of various elements lay typically 10% from the measured ones, and within 25% four times in five, though small ones can be far off."}, "notes": ["The gradients are for atoms at rest. Vzz is the tensor's principal value of largest size. A coupling is the size of eQVzz/h, for the isotope's tabulated quadrupole moment Q (Stone, IAEA, INDC(NDS)-0833, 2021).", "The remaining notes are on the crystal's structure and ground state.", "The gap of a halide in r²SCAN+rVV10 is typically 25 to 35% too narrow, by our tests."], "structure": {"cell": {"a": 7.637, "c": 6.656}, "sites": [["Cs", "2c", "1/3", "2/3", 0.25], ["Cd", "2a", 0, 0, 0], ["Br", "6h", 0.8321, 0.6642, 0.25]], "relaxed_in": "r²SCAN+rVV10", "starting_structure": "a measured one from the Crystallography Open Database"}, "values": {"sites": {"Cs": {"Vzz_1e21_V_per_m2": 3.03, "asymmetry": 0.0, "isotope": "133Cs", "quadrupole_coupling_size_MHz": 0.251, "highest_NQR_line_MHz": 0.054}, "Cd": {"Vzz_1e21_V_per_m2": -0.28, "asymmetry": 0.0}, "Br": {"Vzz_1e21_V_per_m2": -14.4, "asymmetry": 0.37, "Vzz_axis": "at right angles to c", "isotope": "79Br", "quadrupole_coupling_size_MHz": 107, "highest_NQR_line_MHz": 54.9}}}, "ground_state": {"method": "r²SCAN+rVV10", "program": "dft", "energy_above_hull_meV_per_atom": 0, "magnetic_order": "none"}, "notes_on_the_results": {"notes": ["By Löwdin's projections, Br's p orbital along the axis of Vzz holds 1.89 electrons, and the two across it 1.83 each on average. These counts move charge from anions to cations, so they compare only between sites with like neighbours, and to about 0.03 electron. In our tests an imbalance of under 0.2 electron followed the gradient poorly.", "The remaining notes are on the crystal's structure and ground state.", "The crystal's relaxation began in space group P6_3mc with 10 atoms in the primitive cell, and ended within 0.03 Å of the higher symmetry of space group P6_3/mmc."]}, "run_times": {"this_property": ["r²SCAN+rVV10 single point with electric field gradients (10 atoms, 150 k-points): 17 s on 4 vCPUs (AMD EPYC).", "r²SCAN+rVV10 single point (10 atoms, 150 k-points): 28 s on 4 vCPUs (AMD EPYC).", "Together these used 3.0 vCPU-minutes."]}}